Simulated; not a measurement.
{"formula": "ZrRuIrIn", "space_group": "F-43m", "property": "plasma frequency and Fermi velocity", "method": {"name": "r²SCAN", "program": "The DFT code and BoltzTraP2 26.3.1", "known_error": "In our tests on 28 metals, its plasma frequencies missed the measured ones by 13% in the median and were mostly too high, most of all in the magnets Fe and FeSn, at 1.7 and 2.6 times the measured."}, "notes": ["BoltzTraP2 interpolated the bands from 680 irreducible k-points. The sums over the Fermi surface are at 300 K, without spin–orbit coupling. The plasma frequency is Drude's, unscreened. All electrons are taken to have one mean free path λ, which isn't calculated. Correlations that make electrons heavier are left out."], "caution": "Some of these results are doubtful; see the notes after them.", "values": {"plasma_frequency_eV": 1.35, "rms_fermi_velocity_1e5_m_per_s": 3.83, "resistivity_times_mean_free_path_1e-16_ohm_m2": 119}, "structure": {"cell": {"a": 6.465}, "sites": [["Zr", "4a", 0, 0, 0], ["Ru", "4c", 0.25, 0.25, 0.25], ["Ir", "4d", 0.75, 0.75, 0.75], ["In", "4b", 0.5, 0.5, 0.5]], "relaxed_in": "r²SCAN", "starting_structure": "a calculated one from the Open Quantum Materials Database"}, "ground_state": {"method": "r²SCAN", "program": "dft", "energy_above_hull_meV_per_atom": 0, "magnetic_order": "none"}, "notes_on_the_results": {"notes": ["On their own k-mesh, these sums have 0.080 states per eV and atom at the Fermi level.", "In this method it has few carriers, whose number rests on a slight overlap of the bands, so these figures are only rough."]}, "run_times": {"this_property": ["r²SCAN single point with band energies, 7 runs (4 atoms, 9×9×9 k-mesh): from 8 s (bands at 47 k-points) to 30 s (bands at 680 k-points) on 4 vCPUs (AMD EPYC), summing to 2.0 min.", "BoltzTraP2, band interpolation and Boltzmann transport, 4 runs (4 atoms, 5 bands): from 7 s (47 irreducible k-points) to 12 s (680 irreducible k-points) on 4 vCPUs (Intel Xeon), summing to 35 s.", "Together these used 10 vCPU-minutes."]}}